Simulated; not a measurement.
{"formula": "Ti5Ta2Pd", "space_group": "Fmm2", "property": "a calculation that gave no result", "of": {"calculation": "magnetocrystalline anisotropy", "settings": {"functional": "r2SCAN", "self-consistent": false}}, "method": {"name": "magnetocrystalline anisotropy, for the crystal as relaxed in r²SCAN", "program": "dft"}, "caution": "The crystal's structure or ground state is in some doubt; see the notes after the results.", "structure": {"cell": {"a": 6.432, "b": 9.084, "c": 9.189}, "sites": [["Ti", "4a", 0, 0, 0], ["Ti", "8b", 0.25, 0.25, 0.0303], ["Ti", "8d", 0.2418, 0, 0.2706], ["Ta", "8c", 0, 0.2398, 0.7856], ["Pd", "4a", 0, 0, 0.5261]], "relaxed_in": "r²SCAN", "starting_structure": "a calculated one from the Alexandria database"}, "ground_state": {"method": "r²SCAN", "program": "dft", "energy_above_hull_meV_per_atom": 104, "magnetic_order": "ferromagnetic", "kind_of_order_is_decided_in_this_method": false}, "notes_on_the_results": {"notes": ["The anisotropy is not settled, since the spins' response to spin–orbit coupling could not be solved.", "The remaining notes are on the crystal's structure and ground state.", "The magnetic order is undecided, since the lowest states are too close to rank with confidence. DFT often gives a metal weak moments that the real one lacks, so this one's may not be real."]}, "run_times": {"this_calculation": ["r²SCAN single point with force-theorem magnetic anisotropy, stopped by an error (8 atoms, 256 k-points, spin-polarised): 59 s on 16 vCPUs (Intel Xeon)."]}}